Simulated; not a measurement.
{"formula": "TbMgSn", "space_group": "I4/mmm", "property": "surface energy and work function", "of": {"face": "(1 1 0)", "terminations": ["Mg, with TbSn at 1.55 Å beneath it as cut", "TbSn, with Mg at 1.55 Å beneath it as cut"]}, "method": {"name": "r²SCAN on a slab", "program": "our DFT code", "known_error": "In our r²SCAN tests, work functions were 0.2 eV too low on average and up to 0.7 (37 faces of 16 crystals), and five elements' mean surface energies within 21% of measurement; compounds' are untested."}, "notes": ["The surface stress is rough: in our test on one face of a metal, it went from 0.8 to 1.9 N/m with the mesh and the thickness.", "The cut breaks 8.1 Mg–Sn (3.08 Å), 8.1 Tb–Mg (3.44 Å), 8.1 Tb–Sn (3.15 Å) and 4.0 Mg–Mg (3.11 Å) bonds per nm², for the two new faces together.", "The slab's two sides differ, so its energy and stress are their means, and any pair of numbers is in the order of the terminations.", "The slab is bare and stoichiometric. A learned potential (PET-OMat) chose its cut and starting positions, from which r²SCAN relaxed it, with its middle held. A reconstruction may have been missed, and no other thickness was tried.", "The values leave out spin–orbit coupling.", "The remaining notes are on the crystal's structure and ground state.", "Tb is calculated as trivalent, with its 4f electrons held in the core, so their moment and levels are left out. Its PAW file is pslibrary's, regenerated with an added f projector that was set by agreement with VASP.", "The ground state's values with spin–orbit coupling are our DFT code's without it, plus the changes that VASP finds in r²SCAN, since our DFT code can't add it with our PAW files that hold 4f electrons in the core."], "caution": "The crystal's structure or ground state is in some doubt; see the notes after the results.", "values": {"mean_surface_energy_J_per_m2": 1.01, "work_function_eV": [3.61, 4.1], "mean_tensile_surface_stress_averaged_over_directions_N_per_m": 0.6, "outer_atoms_move_out_from_slab_middle_A": [{"Mg": -0.15}, {"Tb": -0.12, "Sn": 0.01}]}, "structure": {"cell": {"a": 4.398, "c": 15.897}, "sites": [["Tb", "4e", 0, 0, 0.166], ["Mg", "4c", 0, 0.5, 0], ["Sn", "4e", 0, 0, 0.3641]], "relaxed_in": "r²SCAN", "starting_structure": "a calculated one from the Materials Project", "slab": {"atoms": 30, "thickness_A": 15.5, "surface_cell": {"a": 6.22, "b": 8.54, "gamma": 111.4}}}, "ground_state": {"method": "r²SCAN", "program": "our DFT code", "energy_above_hull_meV_per_atom": 0, "magnetic_order_without_4f_moments": "none"}, "notes_on_the_results": {"notes": ["Another cut of this face gives 1.01 J/m².", "The remaining notes are on the crystal's structure and ground state.", "Learned potentials relaxed some other structures of this formula and put them higher, and DFT didn't calculate them, so one may still be lower."]}, "run_times": {"this_property": ["The learned potential PET-OMat, first guess at the structure, which DFT may not use (6 atoms): 10 s on 4 vCPUs (AMD EPYC).", "The learned potential PET-OMat, screening and relaxations of candidate slabs, 3 runs (at most 112 atoms): from 40 s (1 face) to 2.6 min (12 faces) on 16 vCPUs (AMD EPYC), summing to 4.1 min.", "Our DFT code, r²SCAN relaxation in a fixed cell, 5 runs (cell with vacuum): from 12 s (12 atoms, 81 k-points, 4 steps) to 74 s (48 atoms, 27 k-points, 5 steps) on 16 vCPUs, summing to 4.6 min.", "Our DFT code, r²SCAN single point, 4 runs: from 30 s (12 atoms, 169 k-points, cell with vacuum) to 61 s (6 atoms, 1,456 k-points) on 4 vCPUs (AMD EPYC), summing to 2.9 min.", "Our DFT code, r²SCAN single point, 6 runs: from 30 s (12 atoms, 756 k-points) to 1.9 min (60 atoms, 36 k-points, cell with vacuum) on 16 vCPUs (AMD EPYC), summing to 7.6 min.", "Together these used 4.5 vCPU-hours.", "These runs were for 5 cuts of its faces together."]}}